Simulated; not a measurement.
{"formula": "SrSnO3", "space_group": "Pm-3m", "property": "phonon spectrum", "method": {"name": "harmonic phonons by finite displacements in r²SCAN", "program": "Our DFT code for the forces and phonopy 4.13 for the interpolation, with our own scripts for the force constants and sums", "known_error": "In our tests of r²SCAN, 11 of 136 crystals with a measured structure had an imaginary mode, and in 7 crystals whose lowest mode was at 20i to 73i cm⁻¹, VASP's lay within 9 cm⁻¹ of it."}, "notes": ["The force constants are from frozen waves at 10 distinct wavevectors, on a superlattice that is at least 16 Å across.", "The LO–TO splitting is from Born charges and ε∞ found by perturbation theory in our DFT code with r²SCAN.", "The optical frequencies at Γ are without the shift of the longitudinal modes.", "The zone's boundary is listed only where a wave doubles the cell.", "The dispersion's lines are in the reciprocal axes of the conventional cell, and run from Γ up to the wave that doubles the primitive cell. A point with * is interpolated, which is least sure for the lowest branches, and can make a real mode imaginary. At ζ = 0 the longitudinal modes have their shift for that direction.", "A negative frequency is an imaginary one.", "The values leave out spin–orbit coupling.", "The remaining notes are on the crystal's structure and ground state.", "The gap of an oxide of Zn, Cd, In or tetravalent Sn in r²SCAN is often half the real one."], "caution": "Some of these results are doubtful; see the notes after them.", "values": {"has_imaginary_modes": true, "most_imaginary_frequency_cm-1": -169, "most_imaginary_at": "R", "highest_frequency_cm-1": 831, "optical_frequencies_at_gamma_cm-1": [84, 84, 84, 181, 181, 181, 241, 241, 241, 703, 703, 703], "highest_longitudinal_frequency_at_gamma_cm-1": 796, "frequencies_at_zone_boundary_cm-1": {"R": [-169, -169, -169, 96, 96, 96, 291, 291, 291, 356, 356, 356, 566, 566, 831], "M": [-156, 78, 78, 81, 162, 215, 215, 234, 234, 339, 339, 385, 569, 707, 808], "X": [77, 77, 110, 110, 157, 216, 226, 226, 227, 227, 229, 409, 705, 705, 768]}, "dispersion_cm-1": {"(ζ, 0, 0)": {"ζ = 0": [0, 0, 0, 84, 84, 150, 181, 181, 181, 241, 241, 382, 703, 703, 796], "ζ = 1/8*": [37, 37, 70, 87, 87, 161, 186, 186, 187, 240, 240, 385, 703, 703, 793], "ζ = 1/4": [63, 63, 95, 95, 121, 190, 199, 199, 200, 238, 238, 393, 704, 704, 783], "ζ = 3/8*": [74, 74, 106, 106, 148, 212, 214, 214, 218, 234, 234, 404, 704, 704, 773], "ζ = 1/2": [77, 77, 110, 110, 157, 216, 226, 226, 227, 227, 229, 409, 705, 705, 768]}, "(ζ, ζ, 0)": {"ζ = 0": [0, 0, 0, 84, 84, 150, 181, 181, 181, 241, 241, 382, 703, 703, 796], "ζ = 1/8*": [51, 53, 90, 91, 96, 153, 172, 190, 208, 240, 251, 387, 690, 703, 800], "ζ = 1/4": [70, 75, 78, 114, 120, 168, 183, 210, 237, 263, 288, 394, 650, 705, 803], "ζ = 3/8*": [-116, 78, 80, 93, 150, 199, 210, 227, 235, 314, 324, 391, 597, 706, 807], "ζ = 1/2": [-156, 78, 78, 81, 162, 215, 215, 234, 234, 339, 339, 385, 569, 707, 808]}, "(ζ, ζ, ζ)": {"ζ = 0": [0, 0, 0, 84, 84, 150, 181, 181, 181, 241, 241, 382, 703, 703, 796], "ζ = 1/8*": [58, 58, 97, 97, 108, 147, 158, 206, 206, 255, 255, 389, 690, 690, 806], "ζ = 1/4": [66, 76, 76, 84, 84, 104, 215, 240, 240, 306, 306, 388, 650, 650, 819], "ζ = 3/8*": [-136, -117, -117, 92, 92, 93, 271, 276, 276, 344, 344, 370, 596, 596, 828], "ζ = 1/2": [-169, -169, -169, 96, 96, 96, 291, 291, 291, 356, 356, 356, 566, 566, 831]}}, "density_of_states": {"bin_width_cm-1": 50, "percent_of_modes": [1, 19, 11, 8, 12, 10, 7, 6, 1, 0, 0, 2, 3, 6, 2, 2, 5], "percent_imaginary": 4.7}, "mean_frequency_cm-1": null, "zero_point_energy_meV_per_atom": null, "vibrational_entropy_J_per_K_mol_atoms": null, "isochoric_heat_capacity_J_per_K_mol_atoms": null}, "structure": {"cell": {"a": 4.06}, "sites": [["Sr", "1a", 0, 0, 0], ["Sn", "1b", 0.5, 0.5, 0.5], ["O", "3c", 0, 0.5, 0.5]], "relaxed_in": "r²SCAN", "starting_structure": "a calculated one from the Materials Project"}, "ground_state": {"method": "r²SCAN", "program": "our DFT code", "energy_above_hull_meV_per_atom": 35, "magnetic_order": "none"}, "notes_on_the_results": {"notes": ["There are imaginary modes at 5 of the 10 wavevectors that were calculated. The lowest calculated mode is 169i cm⁻¹ at R. It has 100% of its kinetic energy on O. O moves furthest. So the crystal would distort at 0 K, unless zero-point motion prevents it. Heat can make such a structure stable, which harmonic phonons can't show.", "The sums over the modes don't count as values, since they need every mode to be real. With every imaginary mode, which is 4.7% of all, taken as a real one of the same size, the sums over the zone give a mean frequency of 294 cm⁻¹, a zero-point energy of 54.7 meV per atom, and at 298 K an entropy of 26.6 and a heat capacity of 20.4 J/(K·mol of atoms). The lowest gap in the spectrum runs from 409 to 566 cm⁻¹.", "The remaining notes are on the crystal's structure and ground state.", "The crystal lies 35 meV per atom above another structure of this formula, a measured one (COD 9014162) in space group Pnma."]}, "run_times": {"this_property": ["Our DFT code, r²SCAN single point, 5 runs (5 atoms, 8×8×8 k-mesh): 5 to 14 s each on 4 vCPUs (AMD EPYC), summing to 56 s.", "Our DFT code, r²SCAN single point, 20 runs: from 9 s (10 atoms, 256 k-points) to 23 s (20 atoms, 128 k-points) on 16 vCPUs (AMD EPYC), summing to 5.2 min.", "Our DFT code, r²SCAN DFPT permittivity and Born charges with their ground state (5 atoms, 128 k-points, further k-points of its own for the field's response): 9 s on 4 vCPUs (AMD EPYC).", "phonopy, phonon spectrum and thermal properties from given force constants (5 atoms): 2 s on 4 vCPUs (AMD EPYC).", "phonopy, phonon density of states from given force constants (5 atoms): 3 s on 4 vCPUs (AMD EPYC).", "phonopy, phonon dispersion from given force constants (5 atoms): 1 s on 4 vCPUs (AMD EPYC).", "Together these used 89 vCPU-minutes."]}}